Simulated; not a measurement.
{"formula": "CoTi2Te4", "space_group": "C2/m", "property": "band gap", "method": {"name": "HSE06, without phonons or spin–orbit coupling", "program": "dft", "known_error": "In our tests HSE06 left no gap in two magnets that are measured to have one of about 1 eV or more."}, "notes": ["The calculation keeps the crystal's symmetry, so it could miss a gap that needs orbitals or charges to order, or atoms to pair.", "The remaining notes are on the crystal's structure and ground state.", "r²SCAN can give a metal moments that are too large, or that the real one lacks, and can choose the wrong order.", "r²SCAN puts the magnetic metals Cr, Fe and Co too low in energy beside many of their compounds, so this crystal's energy above the hull may be too high."], "structure": {"cell": {"a": 14.155, "b": 3.908, "c": 6.868, "beta": 118.91}, "sites": [["Co", "2a", 0, 0, 0], ["Ti", "4i", 0.2471, 0, 0.2811], ["Te", "4i", 0.1102, 0, 0.4504], ["Te", "4i", 0.3733, 0, 0.0379]], "relaxed_in": "r²SCAN", "starting_structure": "a calculated one from the Alexandria database"}, "values": {"band_gap_eV": 0.0}, "ground_state": {"method": "r²SCAN", "program": "dft", "energy_above_hull_meV_per_atom": 71, "band_gap_eV": 0.0, "band_gap_with_spin_orbit_eV": 0.0, "magnetic_order": "ferromagnetic"}, "notes_on_the_results": {"notes": ["It isn't counted as a half-metal in HSE06: the minority spin has a gap of 0.47 eV, but the Fermi level lies at or beyond its lower edge."]}, "run_times": {"this_property": ["HSE06 single point with band energies, 2 runs (7 atoms, 108 k-points, bands at 15 k-points, spin-polarised): 72 to 92 s each on 16 vCPUs (AMD EPYC).", "PBEsol+U single point, 6 runs (7 atoms, 16 k-points, spin-polarised): 6 to 11 s each on 4 vCPUs, summing to 53 s.", "PBEsol+U search for the lowest filling of the orbitals (7 atoms, 16 k-points, spin-polarised, light settings): 96 s on 4 vCPUs (AMD EPYC).", "Together these used 54 vCPU-minutes."]}}